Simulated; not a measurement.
{"formula": "Ba2LaMg", "space_group": "P4mm", "property": "magnetic ground state among collinear orders", "method": {"name": "r²SCAN", "program": "dft", "known_error": "On metals with no moment on V to Ni or in an f shell in our tests, it told rightly whether a magnet has a net moment or is an antiferromagnet in 4 of 7, gave moments to 7 of 18 that have no magnetic order, and made weak magnets' moments several times too large. Its competing phases and elements may have used any of our builds. Put on one zero, their energies agreed within 0.13 meV per atom in nine of ten, but about one magnetic run in fifty ended in another state."}, "notes": ["The moments are spins alone, and a site's is that within a sphere whose radius is about 0.4 of its atom's shortest bond.", "A label such as Ba2 counts that element's sites, in the structure's order.", "The polarisation is averaged over about 0.1 eV.", "r²SCAN can give a metal moments that are too large, or that the real one lacks, and can choose the wrong order."], "caution": "Some of these results are doubtful; see the notes after them.", "values": {"magnetic_order": "ferromagnetic", "kind_of_order_is_decided_in_this_method": true, "net_moment_μB_per_formula_unit": 0.71, "magnetisation_T": 0.044, "site_moments_μB": {"Ba2": 0.18, "La": 0.2, "Mg": -0.08}, "spin_polarisation_at_fermi_level_percent": 44, "list_of_orders": [{"order": "parallel spins", "energy_meV_per_magnetic_atom": 0}, {"order": "spins opposed in none of the La–La pairs at 4.23 Å and half at 10.53 Å (0.3 μB on La)", "energy_meV_per_magnetic_atom": 16.2}, {"order": "spins opposed in half of the La–La pairs at 4.23 Å and all at 10.53 Å", "energy_meV_per_magnetic_atom": 29}, {"order": "spins opposed in half of the La–La pairs at 4.23 Å and none at 10.53 Å", "energy_meV_per_magnetic_atom": 30}]}, "structure": {"cell": {"a": 4.231, "c": 10.525}, "sites": [["Ba", "1a", 0, 0, 0], ["Ba", "1b", 0.5, 0.5, 0.355], ["La", "1a", 0, 0, 0.621], ["Mg", "1b", 0.5, 0.5, 0.7789]], "relaxed_in": "r²SCAN", "starting_structure": "a calculated one from the Alexandria database"}, "ground_state": {"method": "r²SCAN", "program": "dft", "energy_above_hull_meV_per_atom": 71}, "notes_on_the_results": {"notes": ["By their coarse meshes of k-points, the list's energies can be several meV off.", "This is the lowest state found from eight collinear starts. The list's distances and energies, per La, are from rougher runs with fewer k-points, on the structure relaxed from parallel spins. With the two compared states relaxed and with the full k-points, the best other state of short period (spins opposed in half of the pairs at 4.23 Å and none at 10.53 Å) lies 23 meV per La higher. Most of the moment lies outside the spheres of the atoms that count as magnetic, so these energies aren't couplings between those atoms' spins. An order that turns over less often, as with two layers up and two down, or unevenly, as with one spin in four, lies closer to parallel spins, at +12.5 meV per La with the full k-points, but isn't counted as the best other state. The list leaves out further states, from +32 up."]}}